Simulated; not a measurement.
{"formula": "FeAl2S4", "space_group": "I-4", "property": "band gap", "method": {"name": "HSE06, without phonons or spin–orbit coupling", "program": "dft", "known_error": "In our tests on 44 magnetic insulators of 3d metals, HSE06 missed the measured gap, mostly an edge of absorption, by 0.7 eV on average, and was usually too wide."}, "notes": ["Whether the gap is direct is judged in the zone of the magnetic cell, which is twice as large as the crystal's primitive cell and folds its bands.", "HSE06 can open a false gap in a magnetic chalcogenide, pnictide or intermetallic compound of V, Cr, Fe, Co or Ni that is really a metal, or make a real gap far too wide: in one of our tests three times the measured one.", "Excitations within a partly filled d shell can absorb light far below this gap.", "The remaining notes are on the crystal's structure and ground state.", "r²SCAN can choose the wrong magnetic order, or give one to a crystal that really has none."], "values": {"band_gap_eV": 3.09, "gap_type": "indirect", "least_direct_gap_eV": 3.28}, "structure": {"cell": {"a": 5.392, "c": 10.174}, "sites": [["Fe", "2a", 0, 0, 0], ["Al", "2b", 0, 0, 0.5], ["Al", "2c", 0, 0.5, 0.25], ["S", "8g", 0.2403, 0.2463, 0.3724]], "relaxed_in": "r²SCAN", "starting_structure": "a calculated one from the Alexandria database"}, "ground_state": {"method": "r²SCAN", "program": "dft", "energy_above_hull_meV_per_atom": 0, "band_gap_eV": 0.76, "magnetic_order": "antiferromagnetic"}, "run_times": {"this_property": ["HSE06 single point with band energies (14 atoms, 32 k-points, bands at 6 k-points, spin-polarised): 1.7 min on 16 vCPUs (Intel Xeon)."]}}